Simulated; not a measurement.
{"formula": "Hf2Mn", "space_group": "Fd-3m", "property": "altermagnetism and spin splitting", "method": {"name": "r²SCAN", "program": "dft", "known_error": "Its classing of a given order agreed with a second analysis for all 137 antiferromagnets in our tests, so it is as sure as the calculated order and structure."}, "notes": ["The values leave out spin–orbit coupling.", "The remaining notes are on the crystal's structure and ground state.", "r²SCAN can give a metal moments that are too large, or that the real one lacks, and can choose the wrong order.", "r²SCAN's large moments on Mn made several metals' volumes over 5% too large in our tests."], "caution": "The crystal's structure or ground state is in some doubt; see the notes after the results.", "structure": {"origin_choice": 2, "cell": {"a": 12.25}, "sites": [["Hf", "16c", 0, 0, 0], ["Hf", "48f", 0.4363, 0.125, 0.125], ["Mn", "32e", 0.2113, 0.2113, 0.2113]], "relaxed_in": "r²SCAN", "starting_structure": "a calculated one from the Materials Project"}, "values": {"is_altermagnet": false, "largest_spin_moment_within_a_sphere_μB": 3.04, "best_other_order_less_best_altermagnet_meV_per_magnetic_atom": -40}, "ground_state": {"method": "r²SCAN", "program": "dft", "energy_above_hull_meV_per_atom": 37, "magnetic_order": "antiferromagnetic"}, "notes_on_the_results": {"notes": ["In the calculated order, spins are opposed in 2/3 of the Mn–Mn pairs at 2.99 Å. The real crystal's pattern can be another.", "It isn't an altermagnet, since an inversion takes one spin's atoms to the other's, which makes the two spins' bands the same at every k-point. Of the orders that were searched, the best altermagnet lies 40 meV per Mn higher. That compares the best order of each sort on the structure and k-points of the search's rougher runs, and so leaves out what each gains by relaxing.", "The remaining notes are on the crystal's structure and ground state.", "Learned potentials relaxed some other structures of this formula and put them higher, and DFT didn't calculate them, so one may still be lower.", "In its magnetic order, a distortion strains the crystal by up to 0.4% and shifts atoms by up to 0.03 Å, which is averaged out in the structure that is given."]}}